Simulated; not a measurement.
{"material": "amorphous Sn₇₂Al₂₈ oxide", "nominal_atomic_percent": {"Al": 9.79, "O": 65.03, "Sn": 25.17}, "how_its_cells_were_made": "The learned potential PET-MAD-S 1.6 cooled 6 melts of about 102 atoms (starting temperature 3300 to 3900 K) at 73 to 86 K/ps, with its pressure corrected to DFT's, to 45% of their starting temperature, and then to 300 K in a few ps. VASP, in r²SCAN+rVV10 without spin, then relaxed each glass's atoms and volume at 0 K. Springs kept the hot anions from pairing. So fast a quench leaves more disorder than a real glass has, and the composition may really crystallise or unmix.", "cell": "Number 4 of 6. One cell's values scatter about the glass's.", "atoms_in_the_cell": {"Al": 10, "O": 67, "Sn": 26}, "structure": {"method": "A learned potential's quench, last relaxed in r²SCAN+rVV10 by our DFT code.", "cubic_cell_side_angstrom": 10.76, "positions_angstrom": {"Al": [[7.47, 7.96, 7.58], [8.19, 1.7, 3.39], [10.11, 5.28, 5.74], [7.13, 8.07, 1.36], [5.75, 9.34, 9.77], [4.33, 8.23, 1.14], [9.39, 2.21, 6.67], [1.44, 5.09, 9.56], [0.22, 8.22, 3.27], [1.83, 3.56, 1.24]], "O": [[1.27, 5.04, 0.53], [10.64, 7.84, 10.16], [2.86, 9.09, 0.36], [2.14, 8.22, 7.51], [0.14, 4.79, 4.28], [9.64, 0.82, 2.46], [7.95, 4.87, 9.18], [6.79, 1.28, 1.96], [6.86, 8.56, 3.07], [7.48, 6.85, 0.06], [3.01, 4.15, 2.37], [0.2, 6.72, 2.26], [0.16, 1.65, 7.52], [6.93, 2.73, 4.47], [7.23, 9.27, 8.71], [9.23, 4.82, 0.58], [4.98, 7.69, 10.08], [4.28, 0.72, 1.36], [4.45, 2.21, 9.32], [0.58, 3.1, 2.4], [2.04, 0.43, 3.08], [4.82, 0.48, 4.35], [4.08, 8.25, 5.38], [5.6, 4.36, 1.86], [8.39, 5.89, 5.6], [5.9, 9.29, 0.83], [1.5, 2.35, 5.1], [6.05, 0.38, 9.78], [8.56, 3.35, 2.62], [8.6, 8.93, 1.01], [2.19, 3.73, 8.74], [9.44, 2.01, 4.81], [9.46, 8.32, 4.17], [3.48, 5.87, 7.26], [2.85, 10.69, 6.15], [2.21, 0.4, 8.59], [0.12, 10.59, 5.02], [0.65, 0.29, 10.68], [6.39, 6.61, 7.59], [5.94, 5.89, 4.21], [2.85, 5.77, 4.35], [2.29, 2.14, 0.34], [9.37, 4.02, 6.73], [0.54, 6.49, 6.28], [0.57, 9.21, 1.81], [8.67, 0.48, 6.77], [10.44, 9.34, 7.33], [5.89, 3.8, 6.95], [8.16, 2.42, 8.16], [3.13, 6.98, 1.74], [5.91, 0.83, 7.01], [4.32, 3.56, 4.46], [4.47, 9.46, 8.47], [7.61, 0.13, 4.08], [5.58, 6.85, 1.6], [4.64, 5.08, 9.65], [7.57, 8.6, 5.94], [10.64, 3.17, 10.01], [8.27, 5.95, 2.91], [6.8, 3.29, 10.7], [3.71, 2.36, 6.83], [8.96, 7.23, 8.13], [1.63, 8.42, 4.34], [8.71, 0.91, 10.21], [10.76, 5.64, 8.77], [4.24, 9.24, 2.71], [2.26, 6.71, 9.69]], "Sn": [[4.1, 0.6, 7.9], [2.35, 0.13, 1.1], [9.75, 10.43, 0.81], [7.52, 0.52, 8.4], [8.7, 3.06, 10.05], [1.44, 7.47, 0.73], [8.93, 9.97, 5.26], [1.2, 1.94, 9.34], [10.05, 4.84, 2.43], [0.26, 7.57, 8.04], [4.29, 5.73, 2.86], [5.29, 2.18, 5.5], [6.99, 4.37, 3.33], [0.34, 1.45, 3.75], [5.92, 10.44, 2.82], [7.48, 4.95, 7.22], [4.15, 3.91, 8.1], [2.35, 3.84, 4.25], [1.03, 10.69, 6.88], [3.25, 9.81, 4.38], [6.14, 5.36, 0.08], [2.49, 7.12, 5.75], [7.59, 7.27, 4.36], [9.22, 6.32, 9.98], [3.79, 7.42, 8.54], [5.53, 1.8, 0.32]]}}, "density": {"method": "The volume that VASP's r²SCAN+rVV10 gave after the learned potential's quench.", "known_error": "It was 4% from the measured density (root mean square) in 45 oxide glasses and dense films.", "g_per_cm3": 5.9}, "thermal_conductivity": {"method": "Calculated by the harmonic theory of Allen and Feldman, in r²SCAN+rVV10 without spin, by our plane-wave PAW DFT code. That relaxed the cell's atoms again at its volume, to 0.003 eV/Å, and found its force constants by perturbation theory, at 500 eV and Γ. They were interpolated to 4×4×4 wavevectors, with the long-ranged forces of the Born charges. A mode's diffusivity sums its couplings to the others by the heat flux, and we gave that sum's delta function a Gaussian's standard deviation of 1.2 meV, which is four spacings of the lower half of the modes. The modes have Bose–Einstein statistics, and the structure is frozen at every temperature. Anharmonicity, the long free paths of sound waves, any electrons' heat and a film's interfaces are left out.", "known_error": "It usually reads low, and it failed its check on films. For about 55 bulk oxide glasses at room temperature, it gave a median 0.8 of the measured value, and 0.65 to 1.1 for eight in ten. About a quarter of those were measured as diffusivities, which we multiplied by our own heat capacities. For 19 oxide and nitride films the median was 0.8 too, but that range was 0.5 to 1.6, and it predicted the changes between one laboratory's films no better than assuming none. In–Zn and In–Ga–Zn oxides read 0.45 to 0.75, and no oxide of Hf or Zr could be checked. Other temperatures are nearly unchecked, and the cold values can be much lower still, as Si₃N₄'s was at 100 K.", "at_300_k_w_per_m_k": 0.814, "along_x_y_and_z_at_300_k_w_per_m_k": [0.841, 0.841, 0.758], "by_temperature_w_per_m_k": {"100 K": 0.404, "150 K": 0.559, "200 K": 0.673, "250 K": 0.755, "300 K": 0.814, "400 K": 0.888, "500 K": 0.93, "600 K": 0.955}}, "dielectric_response": {"method": "Perturbation theory in r²SCAN+rVV10 by our DFT code, on a shifted 2×2×2 mesh, with the ions' part from the harmonic modes at Γ. One soft mode can dominate that part in a cell.", "known_error": "These weren't themselves checked against measurements. In 356 oxide cells both constants were a median 2% above those of a method in VASP, whose static constant erred by about 25% against measured oxides. That one was 1.6 to 1.8 times too high for five of nine films with much La or Zr, and only 0.4 to 0.6 of the four highest measured constants, those of Nb₂O₅, SrTa₂O₆, LaLuO₃ and a bismuth borate.", "electronic_dielectric_constant": 3.99, "static_dielectric_constant": 13.9, "mean_born_charges_e": {"Al": 2.92, "O": -2.03, "Sn": 4.1}}, "run_times": ["r²SCAN+rVV10 relaxation, perturbation theory with a field and Allen–Feldman sums in our DFT code (103 atoms): 503 s on 16 vCPUs (AMD EPYC)."]}